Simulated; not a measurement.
{"formula": "MgCr4Se8", "space_group": "F-43m", "property": "electric field gradients and quadrupole couplings", "method": {"name": "r²SCAN", "program": "dft", "known_error": "In our tests on 74 crystals, none a known magnet or with a U, 83 quadrupole couplings lay typically 10% from the measured ones, but small ones can be far off, and in four salts with nearly degenerate d orbitals Fe's Mössbauer splittings were mostly 1.6 to 3 times too large."}, "notes": ["The gradients are for atoms at rest. Vzz is the tensor's principal value of largest size. A coupling is the size of eQVzz/h, for the isotope's tabulated quadrupole moment Q (Stone, IAEA, INDC(NDS)-0833, 2021). A site's number counts its element's sites in the structure's order.", "The gradients are those of the magnetic state, whose order, uneven filling of the orbitals or slight distortion can give a site a gradient or an asymmetry that the structure's symmetry forbids. Where it makes a site's atoms differ, the largest is given. An NQR line leaves out the hyperfine field of that order, which would split it.", "The remaining notes are on the crystal's structure and ground state.", "Without a U, r²SCAN can turn an insulating sulfide or selenide with moments into a metal, as r²SCAN did GaV₄S₈ in our tests, though most such metals had no gap in HSE06 either.", "r²SCAN can give a metal moments that are too large, or that the real one lacks, and can choose the wrong order."], "caution": "Some of these results are doubtful; see the notes after them.", "values": {"sites": {"Mg": {"Vzz_1e21_V_per_m2": 0.0}, "Cr": {"Vzz_1e21_V_per_m2": 0.59, "asymmetry": 0.0, "Vzz_axis": "along ⟨111⟩", "isotope": "53Cr", "quadrupole_coupling_size_MHz": 2.16, "highest_NQR_line_MHz": 1.08}, "Se1": {"Vzz_1e21_V_per_m2": -6.13, "asymmetry": 0.0}, "Se2": {"Vzz_1e21_V_per_m2": -7.39, "asymmetry": 0.0}}}, "structure": {"cell": {"a": 10.46}, "sites": [["Mg", "4a", 0, 0, 0], ["Cr", "16e", 0.3815, 0.3815, 0.3815], ["Se", "16e", 0.1378, 0.1378, 0.1378], ["Se", "16e", 0.6205, 0.6205, 0.6205]], "relaxed_in": "r²SCAN", "starting_structure": "a calculated one from the Alexandria database"}, "ground_state": {"method": "r²SCAN", "program": "dft", "energy_above_hull_meV_per_atom": 46, "magnetic_order": "ferromagnetic"}, "notes_on_the_results": {"notes": ["Among the atoms of Cr, Vzz lies along 4 different directions.", "By Löwdin's projections, Cr's d orbitals hold 4.75 electrons, and dxy + dx²−y² − (dxz + dyz)/2 − dz² is 0.00, with z along the axis of Vzz. These counts move charge from anions to cations, so they compare only between sites with like neighbours, and to about 0.03 electron. A positive imbalance makes Vzz more positive, but uneven p orbitals, which aren't counted, often outweigh it.", "At Se1 and Se2, a coarser mesh of k-points may change the gradient by up to a quarter, or by 0.04 × 10²¹ V/m² where it is small."]}, "run_times": {"this_property": ["r²SCAN single point with electric field gradients (13 atoms, 9×9×9 k-mesh, spin-polarised): 40 s on 16 vCPUs (AMD EPYC).", "r²SCAN single point with electric field gradients (13 atoms, 7×7×7 k-mesh, spin-polarised): 74 s on 4 vCPUs (AMD EPYC).", "r²SCAN single point (13 atoms, 7×7×7 k-mesh, spin-polarised): 96 s on 4 vCPUs (AMD EPYC).", "Together these used 22 vCPU-minutes."]}}